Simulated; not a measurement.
{"formula": "La2MgMoO6", "space_group": "P2_1/c", "property": "magnetic ground state among collinear orders", "method": {"name": "r²SCAN+U (U = 2.7 eV on Mo)", "program": "dft", "known_error": "On oxides and halides with a U in our tests, it told rightly whether a magnet has a net moment or is an antiferromagnet in 158 of 184, missed measured ordered moments by 0.3 μB on average, and gave an order to 10 of 11 that really have none. Its competing phases and elements may have used any of our builds. Put on one zero, their energies agreed within 0.13 meV per atom in nine of ten, but about one magnetic run in fifty ended in another state."}, "notes": ["The moments are spins alone, and a site's is that within a sphere whose radius is about 0.4 of its atom's shortest bond. That holds only a third to three quarters of a 4d or 5d ion's spin.", "A label such as O1 counts that element's sites, in the structure's order.", "The gap in r²SCAN+U may be too narrow, but a U on Mo or W can also open a gap in a crystal that is really a metal."], "caution": "Some of these results are doubtful; see the notes after them.", "structure": {"cell": {"a": 5.643, "b": 5.705, "c": 9.675, "beta": 125.12}, "sites": [["La", "4e", 0.2356, 0.0417, 0.7477], ["Mg", "2a", 0, 0, 0], ["Mo", "2d", 0.5, 0, 0.5], ["O", "4e", 0.1556, 0.2099, 0.4508], ["O", "4e", 0.25, 0.7159, 0.4536], ["O", "4e", 0.342, 0.0222, 0.2538]], "relaxed_in": "r²SCAN+U (U = 2.7 eV on Mo)", "starting_structure": "a calculated one from the Alexandria database"}, "values": {"magnetic_order": "antiferromagnetic", "kind_of_order_is_decided_in_this_method": true, "net_moment_μB_per_formula_unit": 0.0, "site_moments_μB": {"Mo": [1.08, -1.08], "O1": [0.05, -0.05]}, "list_of_orders": [{"order": "the ground state's order (spins opposed in half of the Mo–Mo pairs at 5.62 Å, 1/3 at 5.65 Å and all at 5.70 Å)", "energy_meV_per_magnetic_atom": -1.1}, {"order": "spins opposed in half of the Mo–Mo pairs at 5.62 Å, 2/3 at 5.65 Å and all at 5.70 Å", "energy_meV_per_magnetic_atom": -1.1}, {"order": "parallel spins", "energy_meV_per_magnetic_atom": 0}, {"order": "spins opposed in all of the Mo–Mo pairs at 5.62 Å, 1/3 at 5.65 Å and none at 5.70 Å", "energy_meV_per_magnetic_atom": 0.4}]}, "ground_state": {"method": "r²SCAN+U", "program": "dft", "energy_above_hull_meV_per_atom": 0}, "notes_on_the_results": {"notes": ["By their coarse meshes of k-points, the list's energies can be several meV off.", "Spins are opposed in half of the Mo–Mo pairs at 5.62 Å and in 1/3 at 5.65 Å. The spins form (010) layers 2.9 Å apart, two up and two down.", "This is the lowest state found from nine collinear starts. The list's distances and energies, per Mo, are from rougher runs with fewer k-points, on the structure relaxed from parallel spins. With the full k-points, and relaxed only where that promised a gain, this state lies 1.1 meV per Mo below parallel spins. Relaxing this order promised next to no gain, so its structure is the one to which the parallel start relaxed. The list leaves out further states, from +0.8 up.", "The electrons with a U may settle in several states, and this is the lowest that a search found in this cell."]}}